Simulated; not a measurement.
{"formula": "Hf2Co2Ir2ZnIn", "space_group": "P-4m2", "property": "a calculation that gave no result", "of": {"calculation": "magnetocrystalline anisotropy", "settings": {"functional": "r2SCAN", "self-consistent": false}}, "method": {"name": "magnetocrystalline anisotropy, for the crystal as relaxed in r²SCAN", "program": "dft"}, "notes": ["The remaining notes are on the crystal's structure and ground state.", "r²SCAN puts the magnetic metals Cr, Fe and Co too low in energy beside many of their compounds, so one that has been made can seem unstable, most of all where that element is among its competing phases.", "r²SCAN can give a metal moments that are too large, or that the real one lacks, and can choose the wrong order."], "structure": {"cell": {"a": 4.437, "c": 6.301}, "sites": [["Hf", "1a", 0, 0, 0], ["Hf", "1c", 0.5, 0.5, 0.5], ["Co", "2g", 0, 0.5, 0.2409], ["Ir", "2g", 0, 0.5, 0.7568], ["Zn", "1b", 0.5, 0.5, 0], ["In", "1d", 0, 0, 0.5]], "relaxed_in": "r²SCAN", "starting_structure": "a calculated one from the Open Quantum Materials Database"}, "ground_state": {"method": "r²SCAN", "program": "dft", "energy_above_hull_meV_per_atom": 38, "magnetic_order": "antiferromagnetic"}, "notes_on_the_results": {"notes": ["The anisotropy is not settled, since the spins' response to spin–orbit coupling comes out unstable. An unstable response may be the method's fault, or the calculated collinear order may be no minimum."]}, "run_times": {"this_calculation": ["r²SCAN single point with force-theorem magnetic anisotropy, stopped by an error, 3 runs (16 atoms, 216 k-points, spin-polarised): 3.5 to 5.5 min each on 16 vCPUs, summing to 14 min."]}}